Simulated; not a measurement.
{"material": "amorphous SiO₂/largely crystalline HfO₂ with an oxide layer of 50% Ca and 50% Nb, at 3.6×10¹⁴ cations/cm²", "family": "thinner and thicker dipole layers between amorphous silica and largely crystalline hafnia", "design": {"dopant": "Ca", "codopant": "Nb", "share": 50, "cations": 4}, "added_cations_1e14_per_cm2": {"Ca": 1.81, "Nb": 1.81}, "method": "Learned potentials made this structure. NEP89 quenched the two films, and PET-MAD relaxed them, and then, with every mass set to 25 u, melted the middle of the stack at 5000 K, held it at 3200 K for 4.5 ps, cooled it to 1400 K in 9 ps and then to 100 K, and relaxed it. r²SCAN at 500 eV (PAW, Γ point, dipole correction) then relaxed it for up to 12 steps, towards 0.12 eV/Å. Atoms tagged 0 stayed where the potentials put them, and those tagged 2 moved as one body. The undoped stacks' and crystalline oxides' values were calculated beforehand in the DFT code, with the same PAW files. A threshold shift is the vacuum step of a blank, which is the same stack with a layer of HfO₂, less this stack's. The blank's layer has as many cations as this one. What HSE06 adds to the blank is taken from a blank with eight. No cell was tested for whether bonds still join the silica to the hafnia.", "check_against_measurements": "At this dose the method failed its check. With La, Al and Y, mean shifts from the blank were 0.165 V off, where predicting no shift gives 0.166, though the three came out in the measured order. From the stack with no layer, which wasn't the check's zero, they were 0.05 V off. The measured values were interpolated or scaled from other doses, and the other elements and quantities are unchecked at this one. No measured shift was compared for Ca. No measured shift was compared for Nb.", "limits": "There is no silicon channel, gate metal or fixed charge, and the layer was put at the interface by hand. The potentials have no explicit long-range electrostatics. PET-MAD's energies favour large dipoles more than r²SCAN's do, so it probably exaggerates differences between layers. The slab's free faces can set its gap. The melt's height is fixed by an assumed volume for each oxide, which the added thickness mostly repeats.", "note": "This is one small glass. Its step scatters from glass to glass by 0.6 to 1.2 V, depending on the layer, so only the mean of many is a prediction. A state's shares are as the DFT code divides it among the atoms, and another division would give other shares.", "zero_of_the_shifts": "The blank only adds HfO₂ to HfO₂, which should shift nothing, yet its vacuum step lies 0.21 ± 0.05 V from that of the stack with no layer, for an unknown cause. So the zero of these shifts is unsure by about that much, and those from the blank were mostly more negative than the measured ones.", "threshold_shift_of_all_cells_V": {"mean": -0.224, "standard_error": 0.067, "cells": 128, "mean_from_the_stack_with_no_layer": -0.011}, "r2SCAN": {"vacuum_step_hafnia_less_silica_eV": -0.892, "slab_gap_eV": 3.895, "highest_filled_state_shares": {"O": 0.95, "Si": 0.01, "Hf": 0.02, "Ca": 0.0, "Nb": 0.03}, "lowest_empty_state_shares": {"O": 0.34, "Si": 0.0, "Hf": 0.1, "Ca": 0.01, "Nb": 0.55}, "threshold_shift_V": -0.028, "largest_force_left_eV_per_angstrom": 0.076, "dopants": {"Ca": {"effective_coordination_number": 5.84, "oxygen_bond_angstrom": 2.409, "share_of_its_oxygens_on_Si": 0.46, "share_of_its_oxygens_on_Hf": 0.62}, "Nb": {"effective_coordination_number": 5.03, "oxygen_bond_angstrom": 1.964, "share_of_its_oxygens_on_Si": 0.18, "share_of_its_oxygens_on_Hf": 0.73}}, "Si_O_Si_bridges": 44, "oxygens_on_one_Si": 8, "O_O_bonds": 0}, "structure_from_the_learned_potentials": {"cell_angstrom": [10.5, 10.5, 28.0], "elements": "O Si O Si O O O O O O Si O Si O O O O Si O Si O O O Si O O Si O O O O Si Si Si O O Si O Si O O O O O O O Si Si Si O Si O Si Si O Si O O O O Si O Si Si O O O O O O Si O O Hf O O Hf Hf Hf Hf O Hf O O Hf O Hf Hf Hf Hf O Hf O O O Hf O O Hf Hf O O O O O O O O O O O Hf Hf O O O O O Hf O Hf Hf O Hf Hf O O O Hf O O O O O O O Hf O O O O O O O O O O O O Ca O O Nb Nb Ca", "tags": "01110011101001001010010001100110000011100011000111010000011110111111101121121222211212222111122112211222212212121121222121121112222112111112121111111111111", "positions_angstrom": [[3.092, 1.121, 7.82], [9.943, 8.703, 11.83], [5.484, 6.112, 9.731], [5.339, 9.283, 12.335], [2.183, 6.984, 6.029], [3.866, 6.94, 8.069], [1.56, 2.282, 9.811], [10.118, 8.136, 10.298], [2.381, 1.202, 12.081], [9.058, 6.115, 8.738], [3.105, 0.156, 11.081], [5.565, 9.463, 7.661], [1.804, 0.98, 8.785], [10.37, 5.603, 10.711], [3.583, 2.873, 6.006], [0.832, 9.074, 6.667], [8.915, 1.388, 10.589], [8.568, 6.41, 7.228], [2.133, 10.252, 9.831], [7.041, 9.083, 8.223], [3.903, 4.361, 8.303], [0.228, 7.754, 12.873], [1.005, 6.893, 8.34], [4.42, 4.039, 6.789], [9.868, 6.897, 6.338], [5.662, 7.764, 11.822], [5.642, 1.48, 11.131], [9.535, 0.22, 5.659], [8.294, 2.97, 8.288], [0.158, 2.361, 12.21], [3.754, 9.472, 11.975], [8.001, 0.454, 6.192], [0.483, 0.132, 6.394], [3.167, 1.306, 6.215], [6.786, 10.088, 5.454], [8.024, 4.979, 6.605], [3.13, 5.21, 12.158], [7.766, 6.447, 10.932], [8.834, 5.282, 11.271], [7.524, 7.674, 7.469], [7.779, 2.079, 6.013], [0.487, 0.898, 7.841], [6.849, 8.595, 9.742], [8.888, 5.288, 12.843], [7.997, 10.326, 7.721], [5.934, 3.531, 6.995], [3.774, 6.914, 6.425], [8.061, 2.568, 9.847], [1.604, 2.469, 11.427], [0.022, 10.231, 11.809], [7.532, 3.424, 6.937], [4.527, 5.036, 12.962], [3.947, 5.738, 9.176], [5.308, 9.598, 6.064], [4.627, 8.132, 5.713], [0.841, 7.464, 6.816], [4.285, 0.281, 5.647], [6.544, 2.034, 9.922], [4.274, 1.038, 10.393], [8.454, 8.887, 12.417], [9.625, 1.069, 12.028], [4.343, 5.45, 5.961], [10.355, 6.723, 9.522], [6.429, 7.184, 10.489], [8.297, 3.882, 10.721], [2.317, 6.259, 13.098], [2.217, 3.825, 12.071], [3.109, 5.684, 10.565], [6.169, 0.054, 11.768], [1.712, 0.873, 5.582], [1.156, 7.007, 13.975], [5.48, 2.588, 12.266], [3.702, 3.074, 20.54], [7.776, 9.35, 14.231], [3.605, 2.767, 14.397], [8.902, 8.32, 22.494], [8.733, 5.511, 14.755], [10.199, 3.069, 22.122], [2.288, 8.321, 21.021], [4.951, 3.069, 22.124], [6.422, 10.069, 20.732], [4.011, 10.173, 18.486], [2.745, 10.147, 16.861], [8.951, 6.568, 20.536], [8.816, 10.188, 18.137], [8.902, 1.322, 22.494], [10.199, 6.568, 22.122], [10.2, 10.068, 22.123], [7.536, 1.319, 21.018], [1.377, 5.073, 17.355], [2.587, 8.309, 18.869], [3.861, 3.034, 18.272], [0.198, 1.428, 15.462], [8.951, 10.068, 20.537], [3.653, 8.322, 22.497], [8.814, 3.012, 18.496], [9.426, 3.623, 14.883], [3.652, 4.826, 22.498], [2.286, 4.822, 21.022], [4.202, 6.756, 18.4], [7.875, 7.491, 14.688], [0.843, 4.82, 22.544], [3.652, 1.322, 22.497], [8.902, 4.821, 22.495], [1.174, 6.571, 20.733], [2.5, 4.799, 18.912], [8.952, 3.07, 20.536], [6.096, 8.318, 22.542], [10.101, 1.534, 18.161], [6.424, 3.069, 20.733], [6.581, 1.986, 14.638], [4.95, 10.068, 22.123], [8.544, 1.911, 15.256], [8.216, 8.317, 18.687], [6.095, 1.319, 22.545], [6.606, 4.786, 14.86], [1.173, 3.07, 20.735], [1.174, 10.071, 20.734], [7.537, 4.819, 21.019], [7.748, 1.233, 18.935], [2.286, 1.321, 21.022], [9.005, 6.436, 18.386], [2.043, 3.171, 16.84], [7.536, 8.32, 21.019], [1.642, 8.354, 16.997], [4.987, 3.529, 16.493], [4.952, 1.386, 18.3], [3.702, 10.071, 20.538], [4.95, 6.569, 22.122], [6.422, 6.569, 20.732], [3.702, 6.572, 20.538], [7.644, 4.817, 18.901], [0.268, 6.917, 17.58], [0.844, 8.32, 22.546], [8.246, 10.381, 16.087], [2.453, 1.39, 18.867], [1.238, 1.108, 17.106], [5.512, 6.396, 16.74], [10.187, 4.541, 18.285], [0.844, 1.319, 22.546], [1.69, 8.117, 15.002], [6.095, 4.818, 22.544], [5.067, 4.774, 18.628], [0.206, 9.716, 17.494], [8.732, 0.901, 13.387], [7.716, 3.059, 16.848], [8.161, 5.81, 16.715], [2.801, 6.535, 16.934], [0.379, 5.845, 14.871], [5.534, 6.747, 14.399], [5.78, 9.171, 13.906], [5.107, 8.526, 18.362], [6.346, 4.733, 17.074], [5.288, 3.247, 14.107], [1.196, 3.149, 14.396]]}, "structure_after_r2SCAN": {"cell_angstrom": [10.5, 10.5, 28.0], "elements": "O Si O Si O O O O O O Si O Si O O O O Si O Si O O O Si O O Si O O O O Si Si Si O O Si O Si O O O O O O O Si Si Si O Si O Si Si O Si O O O O Si O Si Si O O O O O O Si O O Hf O O Hf Hf Hf Hf O Hf O O Hf O Hf Hf Hf Hf O Hf O O O Hf O O Hf Hf O O O O O O O O O O O Hf Hf O O O O O Hf O Hf Hf O Hf Hf O O O Hf O O O O O O O Hf O O O O O O O O O O O O Ca O O Nb Nb Ca", "tags": "01110011101001001010010001100110000011100011000111010000011110111111101121121222211212222111122112211222212212121121222121121112222112111112121111111111111", "positions_angstrom": [[3.092, 1.121, 7.82], [9.857, 8.712, 11.748], [5.494, 6.079, 9.723], [5.254, 9.27, 12.276], [2.183, 6.984, 6.029], [3.866, 6.94, 8.069], [1.555, 2.303, 9.763], [10.084, 8.154, 10.223], [2.336, 1.221, 12.03], [9.058, 6.115, 8.738], [3.053, 0.157, 11.055], [5.565, 9.463, 7.661], [1.804, 0.98, 8.785], [10.371, 5.586, 10.671], [3.583, 2.873, 6.006], [0.832, 9.074, 6.667], [8.893, 1.344, 10.54], [8.568, 6.41, 7.228], [2.086, 10.238, 9.809], [7.041, 9.083, 8.223], [3.903, 4.361, 8.303], [0.027, 7.648, 12.762], [1.005, 6.893, 8.34], [4.42, 4.039, 6.789], [9.868, 6.897, 6.338], [5.599, 7.748, 11.768], [5.603, 1.468, 11.074], [9.535, 0.22, 5.659], [8.294, 2.97, 8.288], [0.099, 2.366, 12.123], [3.674, 9.449, 11.931], [8.001, 0.454, 6.192], [0.483, 0.132, 6.394], [3.167, 1.306, 6.215], [6.786, 10.088, 5.454], [8.024, 4.979, 6.605], [3.038, 5.228, 12.11], [7.755, 6.411, 11.0], [8.845, 5.226, 11.237], [7.524, 7.674, 7.469], [7.779, 2.079, 6.013], [0.487, 0.898, 7.841], [6.863, 8.56, 9.732], [9.0, 5.096, 12.794], [7.997, 10.326, 7.721], [5.934, 3.531, 6.995], [3.774, 6.914, 6.425], [8.031, 2.528, 9.823], [1.554, 2.475, 11.376], [0.004, 10.212, 11.811], [7.532, 3.424, 6.937], [4.394, 4.994, 12.947], [3.947, 5.738, 9.176], [5.308, 9.598, 6.064], [4.627, 8.132, 5.713], [0.841, 7.464, 6.816], [4.285, 0.281, 5.647], [6.522, 1.969, 9.855], [4.228, 1.018, 10.353], [8.354, 8.968, 12.244], [9.593, 1.052, 11.991], [4.343, 5.45, 5.961], [10.354, 6.723, 9.507], [6.437, 7.156, 10.483], [8.244, 3.86, 10.674], [2.242, 6.328, 13.002], [2.118, 3.857, 12.012], [3.077, 5.713, 10.532], [6.101, 0.035, 11.731], [1.712, 0.873, 5.582], [1.039, 7.026, 13.865], [5.474, 2.608, 12.171], [3.518, 3.201, 20.277], [7.678, 9.396, 14.074], [3.553, 2.554, 14.23], [8.718, 8.447, 22.232], [8.57, 5.512, 14.634], [10.015, 3.196, 21.86], [2.104, 8.448, 20.759], [4.767, 3.196, 21.862], [6.239, 10.196, 20.47], [3.814, 10.3, 18.216], [2.556, 10.262, 16.592], [8.768, 6.696, 20.274], [8.63, 10.273, 17.917], [8.718, 1.449, 22.232], [10.015, 6.696, 21.86], [10.016, 10.195, 21.861], [7.352, 1.446, 20.756], [1.14, 5.223, 17.039], [2.405, 8.441, 18.62], [3.621, 3.183, 17.996], [0.263, 1.393, 15.012], [8.767, 10.195, 20.274], [3.469, 8.449, 22.235], [8.608, 3.185, 18.228], [9.391, 3.692, 15.03], [3.469, 4.953, 22.236], [2.103, 4.95, 20.76], [4.0, 6.872, 18.139], [7.878, 7.524, 14.454], [0.66, 4.947, 22.282], [3.469, 1.45, 22.234], [8.719, 4.948, 22.233], [0.99, 6.698, 20.471], [2.299, 4.936, 18.622], [8.769, 3.197, 20.274], [5.912, 8.446, 22.28], [9.646, 1.774, 17.262], [6.24, 3.196, 20.471], [6.552, 2.017, 14.577], [4.766, 10.196, 21.861], [8.547, 1.928, 15.221], [7.994, 8.436, 18.466], [5.911, 1.446, 22.283], [6.57, 4.868, 14.662], [0.99, 3.197, 20.473], [0.99, 10.198, 20.472], [7.353, 4.946, 20.756], [7.644, 1.365, 18.696], [2.102, 1.448, 20.76], [8.828, 6.58, 18.169], [1.842, 3.302, 16.563], [7.352, 8.447, 20.757], [1.442, 8.497, 16.788], [4.761, 3.713, 16.195], [4.719, 1.535, 18.032], [3.518, 10.198, 20.276], [4.766, 6.696, 21.86], [6.239, 6.696, 20.469], [3.519, 6.699, 20.276], [7.448, 4.954, 18.668], [0.049, 7.091, 17.329], [0.661, 8.447, 22.284], [8.121, 10.365, 15.904], [2.203, 1.536, 18.593], [1.072, 1.224, 16.773], [5.318, 6.522, 16.5], [9.998, 4.701, 18.06], [0.661, 1.446, 22.284], [1.465, 8.249, 14.805], [5.911, 4.945, 22.282], [4.873, 4.879, 18.388], [0.068, 9.923, 17.429], [8.654, 0.934, 13.318], [7.402, 3.234, 16.683], [7.944, 5.976, 16.536], [2.591, 6.687, 16.694], [0.391, 5.83, 14.822], [5.414, 6.767, 14.21], [5.675, 9.153, 13.846], [4.905, 8.658, 18.109], [6.173, 4.856, 16.876], [5.184, 3.192, 14.044], [1.111, 3.286, 14.224]]}, "run_times": ["melt and quench of 2 cells with the learned potential PET-MAD, 64 runs (155 atoms): 2,238 to 5,243 s each on 4 vCPUs (AMD EPYC, Intel Xeon).", "r²SCAN relaxation, 128 runs (155 atoms): 98 to 640 s each on 16 vCPUs (AMD EPYC, Intel Xeon).", "HSE06 single point, 4 runs (155 atoms): 400 to 647 s each on 16 vCPUs (AMD EPYC)."]}